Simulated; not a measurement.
{"formula": "Zn3Al2SeS5", "space_group": "R3", "property": "spin–orbit splittings at the band edges", "method": {"name": "r²SCAN with spin–orbit coupling", "program": "dft", "known_error": "In our tests on 11 semiconductors with no atom heavier than tellurium, r²SCAN's split-off energies were typically 5% under the measured ones (in Carrier and Wei, arXiv:cond-mat/0403409), while its gaps are usually too narrow, and its spin splittings have had only one test against measurement (Sakano et al., arXiv:1205.3005)."}, "notes": ["The bands, and so the gap, were made self-consistent with spin–orbit coupling, with no atom moved.", "Coordinates of k are in the reciprocal axes of the conventional cell.", "The remaining notes are on the crystal's structure and ground state.", "The gap in r²SCAN is typically 20 to 30% too narrow, by our tests."], "structure": {"cell": {"a": 6.637, "c": 18.379}, "sites": [["Zn", "9b", 0.0062, 0.3238, 0], ["Al", "3a", 0, 0, 0.165], ["Al", "3a", 0, 0, 0.5028], ["Se", "3a", 0, 0, 0.9435], ["S", "3a", 0, 0, 0.2894], ["S", "3a", 0, 0, 0.6277], ["S", "9b", 0.0244, 0.336, 0.1271]], "relaxed_in": "r²SCAN", "starting_structure": "a calculated one, made by putting other elements into a structure from the Materials Project or the Crystallography Open Database and relaxing it with the learned potential PET-OMat"}, "values": {"r²SCAN_gap_without_the_coupling_eV": 2.9, "r²SCAN_gap_with_the_coupling_eV": 2.87, "valence_top_at": "near k = (0.01, 0.16, 0.01)", "conduction_bottom_at": "Γ", "valence_spin_splitting_meV": 41, "conduction_spin_splitting_meV": 0, "conduction_spin_splitting_coefficient_α_eV_Å": 0.1}, "ground_state": {"method": "r²SCAN", "program": "dft", "energy_above_hull_meV_per_atom": 28, "magnetic_order": "none"}, "notes_on_the_results": {"notes": ["Without the coupling, neither edge is a threefold level that lies clear of the other bands, so no split-off energy is given.", "Spins at the valence edge: the band's two branches lie 41 meV apart. The edge lies 0.183 Å⁻¹ from Γ, where time reversal makes them meet, and 48 meV higher than the band there. That is more than the splitting, so the edge has been moved by something else, and no linear coefficient describes it. Close to Γ the band's branches part by 2αk, with α of 0.36 eV Å across [0 0 1] and next to nothing along it, which doesn't count as the edge's.", "Spins at the conduction edge: the band's two branches lie within 1 meV of each other. Near Γ they part by 2αk, with a linear coefficient α of 0.10 eV Å across [0 0 1] and next to nothing along it. The spins circle round the point at right angles to k, in Rashba's pattern. Their component along any one axis makes up at most 50% of their squared length, with each direction of k weighted by its splitting squared. Rashba's pattern makes up 100% of the spins' squared length, with the same weights."]}, "run_times": {"this_property": ["r²SCAN+SOC single point with band energies (11 atoms, 50 k-points, with a search for the band edges over many further k-points): 25 s on 16 vCPUs (AMD EPYC)."]}}